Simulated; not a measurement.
{"molecule": "GaMe2(NEt2)", "what": "The cross section and rate for the ionisation of (diethylamido)dimethylgallium by electrons, with its polarisability, in the gas", "formula": "C6H16GaN", "ligands": {"Me": "methyl", "NEt2": "diethylamido"}, "about": "Each species is calculated as one molecule in vacuum, in its lowest form found. Molecules are chosen to fill series, and some have never been made.", "series": ["The ions of MMe2(NEt2), in the gas", "The ions of Ga(NEt2)X2, in the gas", "The ions of GaMe2X, in the gas", "The ions of GaMeₙ(NEt2), in the gas", "The ions of GaMe₃₋ₙ(NEt2)ₙ, in the gas"], "method": {"structure": "The lowest form found of the neutral, a singlet, from starts that the learned potential OrbMol-v2 proposed. It was relaxed in ωB97X-D3(BJ), in PySCF.", "cross_section": "The binary-encounter-Bethe (BEB) model of Kim and Rudd (Phys. Rev. A 50, 3954), a formula with no fitted constant, on the binding and kinetic energies of Hartree–Fock orbitals from PySCF 2.15.1. Those are in def2-TZVP. The level with the largest share (99%) of the orbital that ωB97X-D3(BJ)'s ion lacks is moved to ωB97M-V's vertical ionisation energy, as is any that lies above that, and the others keep Hartree–Fock's energies, which are often too deep. The rates depend strongly on those levels, so they're rougher than the peak. It's the total over all the ions that a collision gives, but leaves out excitation followed by autoionisation. Orbitals of like energies are listed together. Atoms beyond Ne have that basis uncontracted, and SBKJC core potentials, after Huo and Kim (Chem. Phys. Lett. 319, 576). Ionisation from those cores is left out.", "on_G₀W₀'s_levels": "The same sum, on ωB97X-D3(BJ)'s orbitals in that basis, with their binding energies from PySCF's G₀W₀ (density-fitted, by analytic continuation), and with no level moved. Each estimates a band of the photoelectron spectrum, without spin–orbit coupling, though beyond about 20 eV a real band often breaks up into satellites. Levels that DFT puts deeper than 40 eV only keep DFT's energies, and are marked so. A level's make-up is Löwdin's, in the free atoms' orbitals.", "dipole_and_polarisability": "ωB97M-V without its VV10 term, in PySCF, with all electrons in x2c-TZVPPall and diffuse functions. The polarisability is the electronic part alone, from the dipole in small static fields."}, "checks_against_measurements": ["On 13 measured peak cross sections of main-group molecules (etchants, CO2 and halides of Si, Ga, Ge and Sn), BEB on Hartree–Fock's levels is off by a mean of 1.54 Å² (20.6%), and it misses the limits that were set beforehand (20% in values, 50% in their differences, and 85% of those with the right sign). Its mean signed error is -9.8%, and its largest is 3.71 Å². Its differences between related molecules are 38% off, and 10 of the 11 that are clearly not zero have the right sign. On those 13, BEB on G₀W₀'s levels is off by 22.7%, and misses the limits too. On 7 more (alcohols, oxides of nitrogen and C2H2), which are too few to judge, the two are off by 12.5% and 20.6%, or 16.1% and 19.5% with a rough value for SiMe4.", "The rates, and the cross sections away from the peak, aren't checked.", "On 240 measured photoelectron bands up to 20 eV, of 50 small closed-shell molecules with no metal (matched in order), G₀W₀ is off by a mean of 0.24 eV (1.6%) and at most 1.0 eV, which passes the limit of 3% that was set beforehand. On 58 measured first bands of closed shells, many with heavy atoms, G₀W₀ is off by a mean of 0.15 eV (1.3%) and at most 0.5 eV, which passes the limit of 3% that was set beforehand. Radicals' aren't checked.", "On 16 measured polarisabilities (of hydrides, halides, three metallocenes and OsO4), ωB97M-V is off by a mean of 0.31 Å³ (3.6%), which passes the limit of 6% that was set beforehand, as do its trends. It had no case like this one, so this counts as unchecked."], "vertical_ionisation_energy_eV": {"ωB97M-V": 7.72, "PBE0-D3(BJ)": 7.56, "r²SCAN-D4": 7.5, "B2GP-PLYP-D3(BJ)": 7.73}, "Hartree–Fock_orbitals_[binding_eV,kinetic_eV,electrons]": [[9.0, 43.9, 2, "moved to the ionisation energy"], [10.5, 34.8, 2], [11.2, 42.7, 2], [12.8, 32.5, 2], [13.1, 29.7, 2], [13.7, 30.9, 4], [14.5, 26.9, 8], [14.8, 25.4, 2], [15.0, 32.4, 2], [15.5, 27.8, 4], [17.0, 28.8, 2], [17.8, 26.7, 2], [20.9, 38.8, 2], [23.0, 35.8, 2], [24.8, 37.9, 4], [25.8, 41.8, 2], [27.5, 36.7, 2], [30.7, 271.8, 2], [31.0, 347.2, 8], [32.3, 117.5, 2], [122.2, 166.7, 6], [178.1, 88.6, 2], [305.2, 435.9, 12], [422.2, 601.9, 2]], "BEB_cross_section_Å²": {"8 eV": 0.0529, "10 eV": 0.459, "12 eV": 1.07, "15 eV": 2.71, "20 eV": 7.58, "30 eV": 14.6, "50 eV": 20.6, "70 eV": 21.9, "100 eV": 21.4, "200 eV": 17.2, "500 eV": 10.2, "1000 eV": 6.29}, "its_peak": {"eV": 75, "Å²": 22.0}, "BEB_rate_coefficient_for_Maxwellian_electrons_m³_per_s": {"kT = 2 eV": {"value": 6.7e-16, "with_the_methods'_highest_and_lowest_ionisation_energies": [6.7e-16, 7.4e-16]}, "kT = 3 eV": {"value": 4.6e-15, "with_the_methods'_highest_and_lowest_ionisation_energies": [4.6e-15, 4.8e-15]}, "kT = 5 eV": {"value": 2.8e-14, "with_the_methods'_highest_and_lowest_ionisation_energies": [2.8e-14, 2.9e-14]}, "kT = 10 eV": {"value": 1.5e-13, "with_the_methods'_highest_and_lowest_ionisation_energies": [1.5e-13, 1.5e-13]}}, "on_G₀W₀'s_levels": {"G₀W₀_levels_[binding_eV,kinetic_eV,electrons,make-up]": [[8.0, 45.4, 2, "68% N 2p"], [9.9, 37.3, 2, "73% C 2p"], [10.4, 46.2, 2, "37% C 2p, 31% N 2p"], [12.1, 32.8, 2, "48% C 2p, 42% H 1s"], [12.4, 31.8, 2, "56% C 2p, 35% H 1s"], [12.9, 31.5, 4, "62% C 2p, 32% H 1s"], [13.7, 28.1, 8, "58% C 2p, 35% H 1s"], [13.9, 26.2, 2, "60% C 2p, 34% H 1s"], [13.9, 32.8, 2, "62% C 2p"], [14.5, 28.4, 4, "59% C 2p, 24% H 1s"], [15.7, 30.0, 2, "56% C 2p, 20% H 1s"], [16.4, 27.8, 2, "52% C 2p, 21% H 1s"], [18.7, 41.9, 2, "30% H 1s, 28% C 2p"], [20.5, 38.4, 2, "36% C 2s, 32% H 1s"], [21.7, 48.4, 2, "48% C 2s, 37% H 1s"], [21.9, 54.3, 2, "46% C 2s, 36% H 1s"], [22.6, 54.6, 2, "40% C 2s, 26% H 1s"], [24.1, 62.4, 2, "54% C 2s, 24% H 1s"], [25.2, 327.1, 8, "92% Ga 3d"], [25.2, 352.9, 2, "99% Ga 3d"], [27.2, 54.7, 2, "39% N 2s, 28% C 2s"], [104.4, 165.6, 6, "100% Ga 3p", "DFT's"], [155.2, 87.9, 2, "99% Ga 3s", "DFT's"], [279.3, 435.5, 12, "99% C 1s", "DFT's"], [391.3, 601.4, 2, "100% N 1s", "DFT's"]], "BEB_cross_section_Å²": {"10 eV": 0.367, "12 eV": 1.12, "15 eV": 3.49, "20 eV": 8.99, "30 eV": 16.8, "50 eV": 23.0, "70 eV": 24.3, "100 eV": 23.6, "200 eV": 18.8, "500 eV": 11.2, "1000 eV": 6.9}, "its_peak": {"eV": 73, "Å²": 24.3}, "BEB_rate_coefficient_for_Maxwellian_electrons_m³_per_s": {"kT = 2 eV": 7.1e-16, "kT = 3 eV": 5.2e-15, "kT = 5 eV": 3.3e-14, "kT = 10 eV": 1.7e-13}, "agreement": "Its first level, at 8.03 eV, is 4% above ωB97M-V's vertical ionisation energy. Its peak is 10% above that on Hartree–Fock's levels, and its rate at kT = 3 eV is 14% above theirs."}, "in_ωB97M-V": {"dipole_moment_D": 0.02, "mean_polarisability_Å³": 17.0}, "atoms_in_ωB97X-D3(BJ)_Å": "Ga 0.000 0.000 0.000; C -1.046 -1.137 1.217; H -1.755 -1.767 0.656; H -1.616 -0.542 1.947; H -0.382 -1.816 1.777; C 0.231 1.951 0.086; H -0.203 2.376 1.004; H 1.297 2.225 0.049; H -0.259 2.435 -0.775; C 3.180 -0.240 -2.048; C 1.681 -0.148 -2.338; N 0.856 -0.857 -1.372; C 0.756 -2.294 -1.575; C -0.254 -2.692 -2.654; H 3.410 0.209 -1.069; H 3.522 -1.288 -2.024; H 3.768 0.287 -2.818; H 1.383 0.914 -2.347; H 1.480 -0.522 -3.360; H 0.466 -2.767 -0.622; H 1.748 -2.714 -1.828; H -0.007 -2.235 -3.625; H -0.278 -3.785 -2.793; H -1.266 -2.356 -2.374", "run_times": ["ωB97X-D3(BJ) relaxations of a neutral species, with its vibrations, and its single points in four functionals and with spin–orbit coupling, and its ions at that structure, its Hartree–Fock orbitals and its dipole in small fields, in PySCF (24 atoms): 1,025 s on 8 vCPUs (AMD EPYC).", "ωB97X-D3(BJ) single points of a neutral and its cation, with the neutral's Hartree–Fock orbitals and G0W0 levels, in PySCF (24 atoms): 331 s on 8 vCPUs (Intel Xeon)."]}